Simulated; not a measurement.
{"property": "capture of carriers at a defect's level", "host": "4H-SiC", "formula": "SiC", "space_group": "P6_3mc", "defect": "Mg on a site of Si next to P on a site of Si", "symbol": "Mg_Si–P_Si", "level": "(+1/0)", "lies_on": "the quasi-cubic site of Si and the quasi-cubic site of Si", "series": ["Capture at the levels of Mg_Si–P_Si in 4H-SiC", "Capture at the (+1/0) level of Mg_Si in 4H-SiC, alone and with a neighbouring defect", "Capture at the (+1/0) level of P_Si in 4H-SiC, alone and with a neighbouring defect"], "method": "Every value is calculated by DFT, and not measured, in our plane-wave PAW DFT code. Each is under its method's name: the screened hybrid HSE06; DD-r²SCAN, which is r²SCAN with a share of 1/ε∞ = 0.151 of unscreened exact exchange; the middle-range hybrid HISS; or plain r²SCAN, whose gap is too narrow. The cell has 160 sites, on r²SCAN's lattice, with a shifted 2×2×2 k-mesh and smooth cutoffs centred on 390 eV (HSE06, DD-r²SCAN, HISS and r²SCAN). Each charge's start came from a search of many sites, shapes and spins in r²SCAN and HSE06, on an earlier build. HSE06 relaxed those starts. To find two states that a downhill path joins, one charge's structure is then given the other charge and relaxed. Each method relaxed both states at those spins, and followed each along the line through the minima, with closed shells kept unpolarised. Lower electronic states were searched for at both minima's structures, and not at the other points. The points take a looser SCF tolerance than the default, which moved a test's energy by under 0.2 meV. Where the carrier leaves its orbital on the defect, the difference of the two curves is extended as a straight line. Levels have Kumagai and Oba's correction (Phys. Rev. B 89, 195205), and count from that method's own band edges. The ions beyond the cell are added, as a second vibration that a point charge displaces, to the relaxation energies, Huang–Rhys factors, light, barriers and cross-sections. Cross-sections follow Alkauskas, Yan and Van de Walle (Phys. Rev. B 90, 075202), on each method's anharmonic curves. All take HSE06's electron–phonon coupling with the bands within 26 meV of the edge, uncorrected for the cell's charge, and a point charge's Sommerfeld factor at HSE06's harmonic mean mass. That analysis is by our own code. There is no spin–orbit coupling, dispersion term, vibrational entropy or narrowing of the gap by vibrations.", "lab_check": {"result": "This kind missed most of the marks that were set before it was compared with measurements. Only its levels passed. The figures are HSE06's, mostly for Si, Ge and GaN, and no gate oxide or silicon nitride was checked.", "levels": "Passed in HSE06 and DD-r²SCAN, and missed in the other two. 55 of 57 were found, and missed by 0.13 eV on average (10% of the gap), and by up to 0.67. DD-r²SCAN's missed by 0.13, HISS's by 0.18 and r²SCAN's by 0.28. Differences within a host missed by 0.14 eV, which is 90% of their mean size, though those over 0.2 eV had the right sign in 93% of pairs. The only three in oxides (Ga₂O₃ and ZnO) were all about 0.4 eV too shallow (34 to 71% of their depth). HSE06's gaps of GaN and AlN are 8% too narrow, and the other hybrids' 5 to 16% too wide. Oxides' gaps may be further off.", "relaxation_energies": "Missed. 20 were too large by 0.17 eV on average (53% of the measured mean), as an offset and not a factor, and the other hybrids' were larger still. In GaN about 0.07 eV of that comes from how the measured ones are defined. Changes within a host were good to 28%, and those over 0.1 eV had the right sign in 96% of pairs. Ten phonon energies were 37% too low, largely as they leave out the ions beyond the cell.", "light": "Missed. All 16 energies were too low, by 0.45 eV on average (17%; DD-r²SCAN's missed by 12% and HISS's by 11%) and by up to 1.3 in ZnO, though changes over 0.2 eV within a host all had the right sign. Ten widths in GaN were within 11% on average, but their order was unreliable.", "cross_sections": "Missed badly. 30 of 44 got a value. The 16 that release under three times their relaxation energy were off by a median factor of 10, and by up to 10⁵. The other 14 were off by a median factor of about 6,000, and by up to 10¹⁰ or more, nearly all too low, as were all 7 at attractive centres.", "barriers": "Missed. The cross-sections' own had a value for only 11, which missed by 0.02 eV on average, or as much as their size. Of the 16 classical barriers on the curves, 8 were under 0.1 eV, and the rest were 0.12 to 2.3 eV. So a high barrier or a small cross-section here doesn't show that the real capture is slow."}, "known_error": "A random sample, of 69 levels of 25 defects, was repeated in HSE06 in a cell about twice as large, at one k-point. In gaps over 2 eV the levels moved by 0.3% of the gap on average, the relaxation energies by 1.5% of their mean and the barriers by 5% of theirs. In narrower gaps those were 1.3%, 7% and 27%, the last mostly in a few cases. Cross-sections typically moved under twofold, but at worst by over 10⁵ (in Ge). By the later, fuller set of those repeats, about one in nine distances between the minima, and one in seven Huang–Rhys factors, moved by 10% or more. Searching 26 crossings in all coordinates changed their barriers by about 20% of their mean, and lowered 5 by over 0.1 eV. In a small cell, VASP's HSE06 repeated 172 sums of the two relaxation energies to 0.3% of their mean in the wider gaps, and to 0.5% in the narrower. In one more it ended in another electronic state, and was 55% higher. A barrier that rests on an extended curve is rough. Searching 61 defects again, with three times the random moves, found a lower state at 7 of their 183 stable charges (4%).", "definitions": "Q is the mass-weighted distance along the straight line from the higher charge's minimum (x = 0) to the lower's (x = 1). A charge's relaxation energy is its energy at the other's structure above its own minimum. Its phonon energy is from the cell's curvature along Q about that minimum, and its Huang–Rhys factor counts the phonons in its relaxation. A barrier on the curves is the least classical energy at which the two states meet, with the carrier at its band's edge. Tunnelling or a crossing off the line can make a real activation energy far lower, and a repulsive centre's field adds to it. Marcus's is (released − λ)²/4λ, for the mean relaxation energy λ, where the two are within twofold. A capture is inverted if it releases more than the final charge's relaxation energy. Light's energies are vertical ones, between the level and that band's edge. They're given where they lie in the gap and both charges keep the carrier on the defect, and don't show that it glows. A width is at half height, for a Gaussian. It takes one vibration along the line for all those in the cell, and so is narrower than they would give wherever soft and stiff ones both take part. A cross-section is for direct capture by many phonons alone, into one final structure, and is the coefficient over √(3kT/m), with the density-of-states mass. It leaves out capture through excited or hydrogen-like states, other vibrations, Auger capture and light, so a real one can be far larger. The carrier is taken to be in its band, though many oxides trap holes by themselves. A host's atom between the sites, with an empty site beside it, has sometimes just swung aside by about 1 Å, with its bonds whole. A small v is a vacancy.", "notes_with_values_in_HSE06_unless_they_name_another_method": ["Some of these results are doubtful; see the notes after them."], "band_gap_eV": {"HSE06": 3.14, "DD-r²SCAN": 3.5, "HISS": 3.68, "r²SCAN": 2.61}, "level_above_valence_band_eV": {"HSE06": 0.33, "DD-r²SCAN": 0.47, "HISS": 0.54, "r²SCAN": 0.08}, "distance_between_the_minima_u½Å": {"HSE06": 0.74, "DD-r²SCAN": 0.76, "HISS": 0.83, "r²SCAN": 0.61}, "longest_move_of_an_atom_Å": {"HSE06": 0.06, "DD-r²SCAN": 0.07, "HISS": 0.08, "r²SCAN": 0.04}, "part_of_each_relaxation_energy_from_ions_beyond_the_cell_eV": 0.09, "states": [{"charge": 1, "net_spin_μB": 2, "structure_in_HSE06": "One P lies on a 4-fold site of Si, with 4 C at 1.74 to 1.83 Å. One Mg lies on a 4-fold site of Si, with 4 C at 2.07 to 2.13 Å. Those two atoms are 3.08 Å apart.", "relaxation_energy_eV": {"HSE06": 0.3, "DD-r²SCAN": 0.31, "HISS": 0.4, "r²SCAN": 0.22}, "phonon_energy_meV": {"HSE06": 55, "DD-r²SCAN": 59, "HISS": 63, "r²SCAN": 53}, "Huang_Rhys_factor": {"HSE06": 4.5, "DD-r²SCAN": 4.5, "HISS": 5.7, "r²SCAN": 3.1}}, {"charge": 0, "net_spin_μB": 1, "structure_in_HSE06": "One P lies on a 4-fold site of Si, with 4 C at 1.74 to 1.83 Å. One Mg lies on a 4-fold site of Si, with 4 C at 2.06 to 2.19 Å. Those two atoms are 3.11 Å apart.", "relaxation_energy_eV": {"HSE06": 0.33, "DD-r²SCAN": 0.34, "HISS": 0.45, "r²SCAN": 0.24}, "phonon_energy_meV": {"HSE06": 64, "DD-r²SCAN": 65, "HISS": 68, "r²SCAN": 62}, "Huang_Rhys_factor": {"HSE06": 4.5, "DD-r²SCAN": 4.6, "HISS": 6.1, "r²SCAN": 3.2}}], "electron_capture": {"reaction": "Mg_Si–P_Si(+1) + e⁻ → Mg_Si–P_Si(0)", "centre": "attractive", "energy_released_eV": {"HSE06": 2.81, "DD-r²SCAN": 3.04, "HISS": 3.14, "r²SCAN": 2.53}, "barrier_rests_on_an_extended_curve_in": "HSE06, DD-r²SCAN, HISS and r²SCAN", "barrier_on_the_curves_eV": {"HSE06": "over 2.5", "DD-r²SCAN": "over 2.5", "HISS": "over 2.5", "r²SCAN": "over 2.5"}, "Marcus's_barrier_eV": {"HSE06": "over 2.5", "DD-r²SCAN": "over 2.5", "HISS": "over 2.5", "r²SCAN": "over 2.5"}, "emitted_light_eV": {"HSE06": 2.49, "DD-r²SCAN": 2.7, "HISS": 2.69, "r²SCAN": 2.28}, "its_width_at_0_K_eV": {"HSE06": 0.35, "HISS": 0.43, "r²SCAN": 0.32}, "absorbed_light_that_frees_the_carrier_eV": {"HSE06": 3.11, "DD-r²SCAN": 3.35, "HISS": 3.55}, "doubts_on_the_cross_section": "In HSE06 the capture releases over three times its relaxation energy, where one vibration gives far too little, and other routes usually take over. An attractive centre often captures much faster through its hydrogen-like states.", "direct_multiphonon_cross_section_at_300_K_cm²": {"HSE06": "under 1e-24", "DD-r²SCAN": "under 1e-24", "HISS": "under 1e-24", "r²SCAN": "under 1e-24"}, "in_HSE06": {"coupling_eV_per_u½Å": 0.0055, "coupling_taken_at": "Mg_Si–P_Si(0)", "Sommerfeld_factor_at_300_K": 9.5}}, "hole_capture": {"reaction": "Mg_Si–P_Si(0) + h⁺ → Mg_Si–P_Si(+1)", "centre": "neutral", "energy_released_eV": {"HSE06": 0.33, "DD-r²SCAN": 0.47, "HISS": 0.54, "r²SCAN": 0.08}, "barrier_rests_on_an_extended_curve_in": "DD-r²SCAN and HISS", "barrier_on_the_curves_eV": {"HSE06": 0.0, "DD-r²SCAN": 0.03, "HISS": 0.02, "r²SCAN": 0.02}, "Marcus's_barrier_eV": {"HSE06": 0.0, "DD-r²SCAN": 0.02, "HISS": 0.01, "r²SCAN": 0.02}, "emitted_light_eV": {"DD-r²SCAN": 0.15, "HISS": 0.14}, "absorbed_light_that_frees_the_carrier_eV": {"HSE06": 0.65, "DD-r²SCAN": 0.81, "HISS": 0.99, "r²SCAN": 0.32}, "direct_multiphonon_cross_section_at_300_K_cm²": {"HSE06": 1.8e-14, "DD-r²SCAN": 1.3e-14, "HISS": 1.6e-14, "r²SCAN": 6.2e-15}, "its_range_among_the_hybrids_in_decades": 0.1, "in_HSE06": {"coupling_eV_per_u½Å": 0.082, "coupling_taken_at": "Mg_Si–P_Si(+1)", "Sommerfeld_factor_at_300_K": 1.0, "coefficient_at_300_K_cm³_per_s": 1.6e-07, "cross_section_cm²": {"150 K": 2.5e-14, "450 K": 1.4e-14}, "its_activation_energy_near_300_K_eV": -0.01}}, "agreement_between_methods": {"the_level_lies": {"in the gap's lower half": "HSE06, DD-r²SCAN, HISS and r²SCAN"}, "the_lower_barrier_on_the_curves_is": {"the hole's": "HSE06, DD-r²SCAN, HISS and r²SCAN"}, "the_electron's_capture_is": {"inverted": "HSE06, DD-r²SCAN, HISS and r²SCAN"}, "the_hole's_capture_is": {"inverted": "HSE06, DD-r²SCAN and HISS", "not inverted": "r²SCAN"}, "range_of_λ_among_the_hybrids_as_percent_of_its_mean": 33}, "atoms_in_HSE06": {"orbital_that_takes_the_carrier": "By Löwdin's projections at x = 0.5 and one k-point, which can make like atoms differ, it has 32% on C5 (mostly p) and 29% on C7 (mostly p), and 7% on the half of the atoms that is furthest from the defect.", "bonds_and_near_distances_that_change_most_Å_from_+1_to_0": ["C5–Mg1 2.125 → 2.058", "C7–Mg1 2.134 → 2.072", "C6–Mg1 2.134 → 2.185", "Si1–C5 1.868 → 1.819", "C7–Si3 1.851 → 1.812", "C5–Si2 1.853 → 1.824"], "columns": "atom | place at x = 0, in Å from the defect's middle | move to x = 1, in Å | moments at x = 0 and 1, in μB | Bader charges likewise", "nearest_atoms": ["P1 | -1.54 0.00 0.02 | 0.01 0.00 0.01 | 0.00 0.00 | 2.63 2.63", "Mg1 | 1.54 0.00 -0.02 | 0.03 0.02 0.04 | 0.12 0.06 | 1.62 1.63", "C1 | -0.20 0.92 -0.63 | 0.01 -0.01 0.00 | 0.01 0.02 | -2.70 -2.69", "C2 | -3.05 0.82 -0.56 | 0.00 0.00 0.00 | 0.00 0.00 | -2.63 -2.64", "C3 | -1.52 -1.73 -0.57 | 0.00 0.00 0.00 | 0.00 0.00 | -2.61 -2.61", "C4 | -1.52 -0.03 1.85 | 0.00 0.00 0.00 | 0.00 0.00 | -2.61 -2.61", "C5 | 3.32 0.97 -0.65 | -0.04 -0.03 -0.01 | 0.37 0.04 | -2.53 -2.86", "C6 | 1.58 -2.04 -0.65 | -0.01 -0.02 -0.02 | 0.39 0.45 | -2.51 -2.44", "C7 | 1.59 -0.04 2.12 | -0.02 -0.01 -0.02 | 0.29 0.03 | -2.62 -2.87", "Si1 | 3.13 0.87 -2.51 | 0.01 0.01 0.03 | 0.04 0.00 | 2.86 2.87", "Si2 | 3.11 2.67 0.06 | 0.01 -0.04 -0.03 | 0.03 0.01 | 2.87 2.87", "Si3 | 0.03 -0.93 2.56 | 0.02 0.01 0.02 | 0.03 0.00 | 2.85 2.86", "Si4 | 4.69 -0.04 0.06 | -0.03 0.03 -0.03 | 0.03 0.00 | 2.88 2.88"]}, "curves_in_HSE06": {"columns": "x | Q in u½Å | the cell's energy in eV above its own minimum, of Mg_Si–P_Si(+1) | of Mg_Si–P_Si(0). Brackets mark a point that the curve leaves out, as one charge's electrons are changing their state there or before it, and a dash one that wasn't obtained.", "points": ["-3.74 | -2.76 | 2.603 | –", "-2.80 | -2.06 | 1.422 | –", "-1.84 | -1.36 | 0.600 | –", "-0.84 | -0.62 | 0.126 | (0.501)", "0.00 | 0.00 | 0.000 | 0.238", "0.25 | 0.18 | 0.012 | 0.140", "0.50 | 0.37 | 0.051 | 0.064", "0.75 | 0.55 | 0.115 | 0.016", "1.00 | 0.74 | 0.207 | 0.000", "1.73 | 1.28 | 0.621 | 0.148", "2.47 | 1.82 | (1.131) | 0.608", "3.22 | 2.37 | – | 1.406", "4.00 | 2.95 | – | 2.604"]}, "host_crystal": {"primitive_cell_Å": ["3.0779 0.0000 0.0000", "-1.5390 2.6655 0.0000", "0.0000 0.0000 10.0772"], "supercell_matrix": [[0, 4, 0], [2, -1, -1], [-5, -2, 0]], "nearest_image_Å": 12.3, "means_over_directions_in_r²SCAN": {"optical_permittivity": 6.64, "static_permittivity": 10.0, "mean_longitudinal_optical_phonon_meV": 121}, "masses_of_one_band_and_valley_in_HSE06": {"electron": {"density_of_states": 0.35, "harmonic_mean": 0.34}, "hole": {"density_of_states": 1.6, "harmonic_mean": 0.68}}}, "notes_on_the_results": {"notes_with_values_in_HSE06_unless_they_name_another_method": ["In DD-r²SCAN the curves leave out one or more points at or between the minima, from where the energy or slope breaks from their trend, so barriers beyond that are less sure."]}, "run_times": ["HSE06 relaxation and search for lower electronic states in our DFT code, 3 runs (160 atoms): 23 to 31 s each on one H100.", "HSE06 in our DFT code: both charges' relaxations, the points of both curves, and the searches for lower electronic states (160 atoms): 184 s on one H100.", "HSE06 relaxation of the perfect supercell, and band edges in the primitive cell, in our DFT code (160 atoms): 12 s on one H200.", "HSE06 electron–phonon couplings with the band edges in our DFT code (160 atoms): 127 s on one H100.", "DD-r²SCAN in our DFT code: both charges' relaxations, the points of both curves, and the searches for lower electronic states (160 atoms): 225 s on one H100.", "DD-r²SCAN relaxation of the perfect supercell, and band edges in the primitive cell, in our DFT code (160 atoms): 15 s on one H100.", "HISS in our DFT code: both charges' relaxations, the points of both curves, and the searches for lower electronic states (160 atoms): 254 s on one H100.", "HISS relaxation of the perfect supercell, and band edges in the primitive cell, in our DFT code (160 atoms): 33 s on one H200.", "r²SCAN in our DFT code: both charges' relaxations, the points of both curves, and the searches for lower electronic states (160 atoms): 1,082 s on 32 vCPUs (AMD EPYC 9755).", "r²SCAN relaxation of the perfect supercell, and band edges in the primitive cell, in our DFT code (160 atoms): 17 s on 32 vCPUs (AMD EPYC)."]}